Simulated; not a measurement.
{"formula": "YCu2O4", "space_group": "I4_1/a", "property": "magnetic ordering temperature, exchange couplings and magnons", "method": {"name": "r²SCAN linear response, with a classical Monte Carlo", "program": "The DFT code and UppASD 6.0.2"}, "notes": ["These values belong to the calculated collinear order, which may well not be the real one, and another order would have others.", "The spins are turned slightly, with all the electrons free to relax, and the energy is mapped on E = −Σ J e·e over pairs of unit vectors, so a positive J favours parallel spins.", "The magnons are from linear spin-wave theory without anisotropy.", "The Curie–Weiss temperature is much rougher than an ordering temperature, and can have the wrong sign where couplings compete.", "A coupling's neighbours are the number of such pairs that an atom of its first site has, on average.", "With the same couplings, quantum spins S would have mean-field and Curie–Weiss temperatures (S + 1)/S times as large as these classical ones.", "The remaining notes are on the crystal's structure and ground state.", "r²SCAN can choose the wrong magnetic order, or give one to a crystal that really has none."], "caution": "Some of these results are doubtful; see the notes after them.", "values": {"neel_temperature_K": 26, "mean_field_temperature_K": 38, "curie_weiss_temperature_K": 13, "model_keeps_the_order": true, "magnon_bandwidth_meV": 30, "fastest_magnon_speed_km_per_s": 7.0, "slowest_magnon_speed_km_per_s": 4.0, "mean_spins_with_what_they_induce_μB": {"Cu": 1.0}, "chief_couplings": [{"pair": "Cu–Cu", "distance_Å": 2.82, "neighbours": 2, "spins": "opposed", "J_meV": -2.26}, {"pair": "Cu–Cu", "distance_Å": 5.55, "neighbours": 4, "spins": "opposed", "J_meV": 0.83}, {"pair": "Cu–Cu", "distance_Å": 5.64, "neighbours": 2, "spins": "parallel", "J_meV": 0.33}, {"pair": "Cu–Cu", "distance_Å": 5.64, "neighbours": 2, "spins": "parallel", "J_meV": 0.01}, {"pair": "Cu–Cu", "distance_Å": 6.22, "neighbours": 2, "spins": "parallel", "J_meV": 2.22}, {"pair": "Cu–Cu", "distance_Å": 6.22, "neighbours": 2, "spins": "parallel", "J_meV": 0.67}, {"pair": "Cu–Cu", "distance_Å": 6.22, "neighbours": 4, "spins": "parallel", "J_meV": -0.01}, {"pair": "Cu–Cu", "distance_Å": 6.3, "neighbours": 2, "spins": "opposed", "J_meV": -0.94}, {"pair": "Cu–Cu", "distance_Å": 6.3, "neighbours": 2, "spins": "opposed", "J_meV": -0.15}]}, "structure": {"origin_choice": 2, "cell": {"a": 5.637, "c": 9.561}, "sites": [["Y", "4a", 0, 0.25, 0.125], ["Cu", "8d", 0, 0, 0.5], ["O", "16f", 0.1465, 0.0405, 0.3232]], "relaxed_in": "r²SCAN", "starting_structure": "a calculated one from the Alexandria database"}, "ground_state": {"method": "r²SCAN", "program": "dft", "energy_above_hull_meV_per_atom": 0, "magnetic_order": "antiferromagnetic"}, "notes_on_the_results": {"notes": ["In this calculation it is an insulator, with a gap of 0.45 eV. That is judged on a k-mesh, between whose points so narrow a gap may close.", "All of one atom's couplings add up to: Cu +9.80 meV. In such a sum each counts as positive where it favours this order. The model fades them out between 7 and 14 Å, and each sum is of the faded ones, though the chief couplings are given whole. In the model, parallel spins lie 3.3 meV per spin above this order, with the structure held.", "In the model this order is stable against every small turn, so no spiral, canting or other order lies lower.", "The response is on a k-mesh of 216 points, with a smearing of 0.05 eV.", "On Cu, r²SCAN's magnons are probably too high, as Sr₂CuO₂Cl₂'s are by nearly half.", "The model couldn't be checked against the crystal's own energy with parallel spins.", "The remaining notes are on the crystal's structure and ground state.", "In its magnetic order, a distortion strains the crystal by up to 1.8% and shifts atoms by up to 0.05 Å, which is averaged out in the structure that is given.", "Without a U, the gap in r²SCAN of a compound with moments on an open d shell can be several times too narrow."]}, "run_times": {"this_property": ["r²SCAN single point (14 atoms, 5×5×5 k-mesh, spin-polarised, light settings): 7 s on 16 vCPUs (AMD EPYC).", "r²SCAN single point with exchange couplings (14 atoms, 6×6×6 k-mesh, spin-polarised): 4.4 min on 16 vCPUs (Intel Xeon).", "UppASD, classical Heisenberg Monte Carlo temperature scan with the model's ground state and spin waves (2 spins and 142 couplings per cell, supercells of some thousands of spins): 2.1 min on 2 vCPUs (AMD EPYC).", "Together these used 76 vCPU-minutes."]}}